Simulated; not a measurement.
{"film": "CuAl", "face": "η₂-CuAl(001)", "precursor": "[Cu(Me-amd)]2", "co_reactants": ["AlCl3", "H2"], "abbreviations": {"HMe-amd": "N,N'-dimethylacetamidine, C4H10N2", "Me-amd": "N,N'-dimethylacetamidinate, C4H9N2"}, "about": "A calculated cycle of thermal atomic layer deposition (ALD), in growth on one face of the film itself, so it says nothing of nucleation on another material. Its values are calculated, and use a measurement only where they say so. The precursor and the process may never have been tried, and volatility wasn't calculated. * marks an adsorbed species, (g) a gas and (s) a solid. Formulas show which atoms are joined, and no multiple bonds.", "caveat": "In rev-vdW-DF2's tests of this slab with Cl, CO and an adatom, a finer k-mesh than the energies' moved an energy of adsorption by up to 0.02 eV (1.6%), a wider cell (where the site was the same) by 0.01 eV (1.1%), and more held layers by 0.05 eV (3.6%), where the percentages are of those energies' mean size. The film is taken to be this form of the crystal, though it may grow in another, or be amorphous.", "series": ["Thermal ALD on η₂-CuAl(001) with AlCl3 and then H2, in which the metal's precursor changes", "Thermal ALD on η₂-CuAl(001) from [Cu(Me-amd)]2, in which the co-reactant changes", "Thermal ALD from [Cu(Me-amd)]2 and AlCl3 and then H2, in which the film or its face changes"], "conditions": "[Cu(Me-amd)]2 at 10 Pa for 2 s, then AlCl3 at 100 Pa for 10 s, then H2 at 100 Pa for 10 s, each followed by 5 s in vacuum. Single Cu(Me-amd) units are in equilibrium with larger molecules, which are taken to land as such units with no barrier. Single AlCl3 units are in equilibrium with larger molecules, which are taken to land as such units with no barrier.", "method": {"slab": "The slab was cut from the crystal at rev-vdW-DF2's lattice (a = 12.064, b = 4.085, c = 6.914 Å), and is 11.3 Å thick, with its lowest 70% of atoms held and Al and Cu outermost. That cell is monoclinic, with β = 124.9°. In rev-vdW-DF2 it had the lowest surface energy of 43 endings of 6 low-index faces that aren't polar, each in its smallest cell, at chemical potentials midway between those of the film's equilibria with its two neighbouring solids.", "dft": "Plane-wave PAW DFT in our DFT code. Each adsorbed fragment and each step was calculated alone on a slab about 11 to 14 Å wide. Learned potentials proposed poses and paths, and rev-vdW-DF2 gave the structures and the adsorbates' harmonic vibrations. r²SCAN+rVV10, optB88-vdW and RPBE are single points on those. optB88-vdW is close kin to rev-vdW-DF2, so their agreement shows little. RPBE has no dispersion, and can leave a molecule unbound on those structures, which acts as a false barrier to its landing, so its kinetics means little for bulky precursors.", "network": "The steps were listed by rule: the loss of each ligand, the scissions of small fragments, chosen transfers of H and of ligands, and the ways to volatile products. A step outside that list may be faster. A metal complex or silane that any of our cycles doses is taken only in the pose in which it lands, even where a step makes it on the face. Some have a form that is lower by 0.2 to about 2 eV, so such a step can be far too slow. A larger ligand breaks down only by the one or two routes that a rough search with the learned potential PET-MAD found easiest, and takes H in one order. That choice matters: for one Ru precursor, adding other cycles' carbon fragments cut the growth 7 to 600 times, and the precursor's own deposition thousands of times. The co-reactant by itself runs on all this cycle's steps, which depend on the precursor's ligands, so its own deposit, and whether growth counts as self-limited, can differ greatly between cycles on one face.", "rates": "Harmonic transition-state theory, on the adsorbates' own modes less a saddle's lowest, with those under 50 cm⁻¹ raised to that, and ideal gases with their full entropy. There's no tunnelling, and equivalent paths count once. Diffusion and a molecule's landing in its adsorbed state are assumed to have no barrier. An atom joins or leaves a solid, with no barrier, as a bare adatom. On a flat face a lone one usually lies well above the solid, so the last ligand may leave more easily at a real step or island. A metal atom can also do so with one of the face's O, as at a kink, and in a further run with one halogen. Either can give etching, which may or may not be real. Where DFT's layers of a compound film's own elements, or of Al or Zn, gather into islands, atoms also pass straight between those and the solids, which can speed etching as well as growth, though a step's values are a lone adatom's. Other atoms first have to leave theirs.", "simulation": "Our own mean-field rate equations, with 15 sites a nm² and nothing fitted to measurements, ran from the clean face for up to 100 cycles. Residues can go on building up for thousands, so even a growth that isn't marked as still changing may later fall, or stop. By-products never return, one with a metal, Si or B but no C or H leaves no faster than its vapour pressure in that functional allows (where it isn't also a reactant, and the calculated solids and 100 Pa of O2 can make it up; RPBE's is often many powers of ten above the others', and can give false etching), and the face keeps its structure. In a cycle, residues stay on top and block the face, and a solid that their chemical potentials favour is only noted. The precursor was also run by itself, on the steps that all its cycles on this face share, and once more with its metal's carbides, nitrides, oxides and phosphides free to grow and one atomic layer of the film within reach. Any carbon of its own can also become graphite, with no barrier, in a third such run, and in no other. In those three its own O, and its N except on a nitride, are crowded as its other fragments are. No other solid has a surface of its own, so the model can miss the growth of an oxide that ends a real window. The cycles ended sooner only where they repeated exactly, or were very slow to integrate. Any others are marked as still changing if their deposit varied by over 5% plus 0.005 atoms a nm² in the last 30, unless they swing. A swing's mean can depend on the time steps. The metal and each calculated compound of the film's two elements can grow, with no barrier to nucleation or to mixing, though a bare metal atom reaches a compound only through its pure solid, and one atomic layer of the earlier film can react in each cycle, or in the whole of a reactant's run by itself. Many windows rest on that depth. Bare foreign adatoms that are under 1e-20 a site name no solid, unless the face also holds islands of them, or bare carbon chains.", "crowding": "A fragment's binding weakens as in DFT's layers of it, or of one with the same two or more atoms other than H, and steeply beyond the densest, which a small cell can make too sharp for a large ligand. Any other, and NH3, is raised by the layer's spreading pressure times its van der Waals footprint, and if it's volatile by at most its binding. Any attraction in DFT's layers is left out, unless single atoms gather into islands. A gas with a calculated vapour pressure counts as volatile above 1e-4 Pa, a sharp switch that can itself start or stop the growth. Only this cycle's own layers lend their curves, so another cycle on this face may crowd the same fragment differently. A molecule that may lie on top of the layer takes almost no room, so one that evaporates slowly can pile up past a layer. A metal complex's saddle is raised as its reactants are, and any other by the mean of its two sides. There are no hydrogen bonds between unlike species, so NH3 and H2O are hindered too much. In 5678 of our rev-vdW-DF2 calculations of a fragment or a saddle in a layer of another, made after this rule was chosen, the mean rise was 0.52 eV, and 0.80 eV by this rule, whose mean error was 0.50 eV (77% of the rises' mean size). 40% of those layers were of O, CO, Cl or F, and 75% on pure metals. A full layer can jam, since a step's products need their whole size in it, which can give a false lack of growth. Growth can be very sensitive to those sizes: making one residue 7% smaller cut one cycle's a hundredfold, and giving fragments that differ only in H their own sizes, in place of one, moved some onsets by over 200 K, in several functionals alike. The model also assumes that H crowds only H, that bare metal atoms crowd only each other, that a co-reactant's own O, N, halogen, Si, B, Al or Zn species crowd only each other (but for O beside a halide or oxide precursor), and that all the rest crowd each other. In DFT's layers those groups do crowd each other. The assumption stands in for a real layer's defects and for reactions on top of it, so the groups' amounts can add up to more than a real face holds. One further run has a single group. Where a layer was calculated in two cells, and its lone fragment binds more strongly in the wider one than in the narrower, that gain is left out, as is any smaller repulsion."}, "checks_against_measurements": ["This model missed our pass mark against published processes (70% of each outcome right, and temperatures within 50 K, better than guessing their median and 75% in order). So did an earlier version, whose cases guided its changes. It ran at its own doses, on flat faces, and is fitted to no case, but wasn't built blind to any. Growth counted, self-limited or not, at any temperature that the paper tried, unless one foreign solid stayed favoured. The figures are rev-vdW-DF2's. Its new cases are too few for a pass. Of 6 processes that grew the metal, it grew it in 3, but all of those are just old cases with one more dose. In 6 that grew an oxide or a nitride, it grew no metal, but nothing else either. For 7 precursors, its temperatures of decomposition were a mean 219 K from the published ones (42% of the absolute temperature; +162 K with its sign), or 120 K (23%; +40 K) if their carbon can become graphite, against 85 K for guessing their median. Many of the published ones are only upper bounds, and one is disputed. On the old cases, which are no test of the changes, it grew the metal in 19 of the 24 that did (RPBE in 4, and rev-vdW-DF2 in 2 if every adsorbate crowds every other), and wrongly in 3 of the 11 that didn't. It was off by 78 K (16%; +58 K) in 18 lowest reported temperatures of growth, against 47 K for guessing, and by 267 K (50%; +255 K) in 8 of decomposition, or 126 K (24%; +37 K) with graphite, against 86 K. Temperatures outside 50 to 650 °C count as those ends, and without graphite 9 of the 15 precursors didn't decompose below 650 °C. Most of the processes that grew the metal burn the ligands of Ru, Rh or Ir, and none confirms the model's growth from a chloride, or of a silicide or an aluminide.", "The model also missed our pass mark on published processes for Co, Cu, Ni, Pt, W and four nitrides, with no silicide or aluminide among them. They were listed beforehand, but the model was then changed after runs on closely related cycles, and a few weren't calculated. In rev-vdW-DF2 it grew the metal in 13 of 15 that did (7 if every adsorbate crowds every other, and 4 in RPBE), though two of those were only a Cu precursor's own decomposition. The count stayed at 13 until more of nitrogen's steps were added, which made it 14, but that came after these results had been seen, so the gain is no test. It grew the metal in just 2 of 12 more that had been set aside as poorer tests. It grew a conducting nitride in 2 of 10 that did, and only from 450 °C. Of 28 that gave an oxide, another nitride or nothing, it wrongly grew the conductor in 11 (4 with that crowding), and nothing in 14. With O₂ or O₃ as the only co-reactant, all 12 processes of Co, Cu, Ni and W really gave oxides, but it gave the metal in 7. It was off by a mean 122 K (23% of the absolute temperature; +89 K with its sign) in 11 lowest reported temperatures of growth, most of all on the nitrides, against 79 K for guessing their median. In 11 temperatures of decomposition, many only bounds and none on Cu or Ni, it was off by 264 K (51%; +264 K), or 135 K (26%; +84 K) with graphite, against 66 K. Those figures count as 650 °C the 2 that didn't grow below that, and the 7 that didn't decompose (1 with graphite).", "Against the tabulated enthalpies of 26 whole reactions of 12 precursors (halides, carbonyls and RuO₄), for each molecule of precursor, the mean absolute error was 1.57 eV (47% of the mean size) in rev-vdW-DF2, 1.59 (47%) in r²SCAN+rVV10, 1.94 (57%) in optB88-vdW and 1.76 (52%) in RPBE. Every one was too far uphill in every method, so the methods' spread doesn't show this error. VASP repeated three of them in all but RPBE, and was a further 0.05 to 0.36 eV uphill (2% to 13% of the error). In rev-vdW-DF2, 93 differences between them of over 0.3 eV (5.1 on average) were 15% off, and 95% had the right sign. So rev-vdW-DF2 missed our pass mark (0.5 eV and 15%). For 3 that burn two precursors' ligands, the mean absolute error was 5.53 eV (8.9% of the mean size) in rev-vdW-DF2, 4.46 (7.1%) in r²SCAN+rVV10, 5.67 (9.1%) in optB88-vdW and 4.88 (7.8%) in RPBE. So rev-vdW-DF2 missed our pass mark (the same).", "Against 15 barriers of small molecules on Ru, Rh, Ir and NiAl, derived from measurements (three are those of functionals that match molecular beams, one of them RPBE), the mean absolute error was 0.41 eV (46% of the mean size) in rev-vdW-DF2, 0.50 (55%) in r²SCAN+rVV10, 0.35 (39%) in optB88-vdW and 0.16 (18%) in RPBE. On average rev-vdW-DF2 put the 7 from the gas 0.56 eV (77%) too low, the 5 splittings on the surface 0.29 eV (31%) too low and the 3 recombinations 0.28 eV (22%) too high. In rev-vdW-DF2, 29 differences between them of over 0.2 eV (0.87 on average) were 58% off, and 86% had the right sign. So rev-vdW-DF2 missed our pass mark (0.2 eV and 25%, with differences under 50% off and 85% right in sign). RPBE met it. Trends between faces are barely tested. No measured case had a halogen, a precursor or a large ligand, or was on Mo or a silicide.", "Against 9 binding energies of H, O and small molecules on Ru, Rh and Ir, derived from measurements, the mean absolute error was 0.33 eV (29% of the mean size) in rev-vdW-DF2, 0.49 (43%) in r²SCAN+rVV10, 0.33 (29%) in optB88-vdW and 0.29 (25%) in RPBE. In rev-vdW-DF2, all of them were too strong. RPBE's error is mostly that of NH₃ and two alkanes, which it binds too weakly or not at all. In rev-vdW-DF2, 7 differences between them of over 0.2 eV (0.61 on average) were 25% off, and 100% had the right sign. So rev-vdW-DF2 missed our pass mark (0.2 eV and 25%, with differences under 50% off and 85% right in sign). Trends between faces are barely tested. No measured case had a halogen, a precursor or a large ligand, or was on Mo or a compound."], "this_network": {"fragments": 72, "steps": {"with a saddle": 106, "dropped, since a fragment of theirs falls apart by itself": 1}, "layers": 16}, "how_steps_are_given": "Each functional's list is the reaction energy and the barrier (electronic, in eV), and log10 of the rate constant per second at 200, 300 and 400 °C. All are for the bare face, and count from reactants that lie apart, so crowding changes them. A rate is the constant times each reactant's coverage, and a landing's is for one site at its dose's pressure. The bonds and the prefactor are rev-vdW-DF2's, and the prefactor goes with the electronic barrier at 300 °C. The lists of fastest steps rank only scissions, chosen transfers and desorption, and not additions or most other reverse steps, which may be faster.", "cycle": {"simulation": "rev-vdW-DF2's at 375 °C", "outcome": "growth, off the film's composition, with solid C favoured; the deposit rises steeply with a longer dose of [Cu(Me-amd)]2, to several layers", "its last cycle's balance for each Cu atom, to two figures, without traces but with side reactions, which an endless supply of gas can make huge": "0.5 [Cu(Me-amd)]2(g) → Cu(s) + 0.22 CH3NC(CH3)NCH2(g) + 0.69 CH3CHNCH3(g) + 0.071 CH3NCCH2(g) + 0.78 HCN(g) + 0.53 H2(g) + 0.075 HCl(g)", "route": "One closed route along that cycle's net flows, for one unit of Cu. Others run beside it, so its net reaction needn't be the balance. On balance this route takes up no AlCl3 and H2.", "net": {"reaction": "1/2 [Cu(Me-amd)]2(g) → Cu(s) + CH3CHNCH3(g) + HCN(g) + 1/2 H2(g)", "electronic energy, and free energy at 200, 300 and 400 °C with each gas at 1 bar, in eV": {"rev-vdW-DF2": [1.43, -0.34, -0.65, -0.97], "r²SCAN+rVV10": [1.47, -0.3, -0.61, -0.93], "optB88-vdW": [1.39, -0.38, -0.69, -1.01], "RPBE": [0.99, -0.77, -1.09, -1.4]}, "agreement": "The functionals agree on the sign at 300 °C, where they differ by up to 0.48 eV, or 63% of its mean size.", "by_other_methods": {"about": "Enthalpy at 298 K, partly from measurement. The gases and the solid's free atoms are in each method, in Gaussians, with rev-vdW-DF2's vibrations. The atoms condense by their elements' measured enthalpies of sublimation (CRC Handbook, 2000), and a compound forms from its elements in rev-vdW-DF2. It has no spin–orbit coupling, whose lowering of a heavy atom would put deposition further downhill. No rate or simulation uses it. Against the tabulated enthalpies of 12 reductions of gaseous halides and oxides by H₂, the mean absolute error was 0.46 eV (20% of the mean size) in ωB97M-V, 0.55 (23%) in ωB97M(2) and 0.35 (15%) in CCSD(T). So ωB97M-V missed our pass mark (0.5 eV and 15%). On the 26 reactions by which the slabs' methods were checked, the mean absolute error was 0.72 eV (21% of the mean size) in ωB97M-V, 0.85 (25%) in ωB97M(2) and 0.32 (9.4%) in CCSD(T). On the 3 that burn ligands, the mean absolute error was 1.68 eV (2.7% of the mean size) in ωB97M-V, 1.68 (2.7%) in ωB97M(2) and 0.32 (2.1%) in CCSD(T) (on the 1 that gave a value). No scored case had Rh or Ir.", "enthalpy_at_25_°C_eV": {"CCSD(T)": 1.34, "ωB97M-V": 1.07, "ωB97M(2)": 1.34}}}, "doses": [{"dose": "[Cu(Me-amd)]2", "sum": "1/2 [Cu(Me-amd)]2(g) → Cu(s) + CH3CHNCH3(g) + HCN(g) + 1/2 H2(g)", "steps": [{"step": "[Cu(Me-amd)]2(g) → 2 Cu(Me-amd)*", "times": "1/2", "rev-vdW-DF2": [-4.49, 0.0, 3.7, 3.6, 3.6], "r²SCAN+rVV10": [-4.95, 0.0, 3.7, 3.6, 3.6], "optB88-vdW": [-4.64, 0.0, 3.7, 3.6, 3.6], "RPBE": [-2.26, 0.0, 3.7, 3.6, 3.6]}, {"step": "Cu(Me-amd)* → Cu* + Me-amd*", "rev-vdW-DF2": [-0.32, 0.45, 7.9, 8.8, 9.4], "r²SCAN+rVV10": [-0.12, 0.68, 5.6, 6.8, 7.7], "optB88-vdW": [-0.41, 0.37, 8.8, 9.5, 10.0], "RPBE": [-0.51, 0.34, 9.2, 9.8, 10.2], "bonds_at_the_saddle": "Cu–N 3.02 Å", "log10_prefactor": 12.8}, {"step": "Me-amd* → CH3CNCH3* + CH3N*", "rev-vdW-DF2": [0.45, 1.28, 0.0, 2.2, 3.8], "r²SCAN+rVV10": [0.7, 1.46, -1.9, 0.6, 2.4], "optB88-vdW": [0.3, 1.21, 0.7, 2.8, 4.3], "RPBE": [0.44, 1.55, -2.9, -0.2, 1.8], "bonds_at_the_saddle": "N–C 2.02 Å", "log10_prefactor": 13.4}, {"step": "CH3N* → CH2N* + H*", "rev-vdW-DF2": [0.23, 0.37, 9.6, 10.1, 10.4], "r²SCAN+rVV10": [0.25, 0.38, 9.5, 10.0, 10.4], "optB88-vdW": [0.18, 0.36, 9.7, 10.2, 10.5], "RPBE": [0.18, 0.45, 8.8, 9.4, 9.9], "bonds_at_the_saddle": "C–H 1.73 Å", "log10_prefactor": 13.3}, {"step": "CH2N* → HCN* + H*", "rev-vdW-DF2": [0.61, 1.25, 1.4, 3.4, 4.8], "r²SCAN+rVV10": [0.72, 1.42, -0.4, 2.0, 3.6], "optB88-vdW": [0.51, 1.23, 1.6, 3.6, 5.0], "RPBE": [0.66, 1.38, 0.0, 2.3, 3.9], "bonds_at_the_saddle": "C–H 1.53 Å", "log10_prefactor": 14.4}, {"step": "CH3CNCH3* + H* → CH3CHNCH3*", "rev-vdW-DF2": [-0.15, 0.35, 8.7, 9.3, 9.7], "r²SCAN+rVV10": [-0.1, 0.39, 8.3, 9.0, 9.4], "optB88-vdW": [-0.11, 0.4, 8.2, 8.9, 9.3], "RPBE": [0.02, 0.44, 7.7, 8.5, 9.0], "bonds_at_the_saddle": "C–H 1.58 Å", "log10_prefactor": 12.4}, {"step": "CH3CHNCH3* → CH3CHNCH3(g)", "rev-vdW-DF2": [1.81, 1.81, -0.2, 3.0, 5.3], "r²SCAN+rVV10": [1.8, 1.8, -0.1, 3.1, 5.3], "optB88-vdW": [1.96, 1.96, -1.8, 1.7, 4.1], "RPBE": [0.78, 0.78, 10.7, 12.0, 12.9], "log10_prefactor": 18.9}, {"step": "HCN* → HCN(g)", "rev-vdW-DF2": [1.39, 1.39, 2.2, 4.6, 6.4], "r²SCAN+rVV10": [1.35, 1.35, 2.6, 5.0, 6.7], "optB88-vdW": [1.5, 1.5, 1.0, 3.7, 5.6], "RPBE": [0.89, 0.89, 7.5, 9.0, 10.1], "log10_prefactor": 16.9}, {"step": "2 H* → H2*", "times": "1/2", "rev-vdW-DF2": [0.36, 0.85, 4.6, 6.1, 7.2], "r²SCAN+rVV10": [0.34, 0.98, 3.3, 5.0, 6.2], "optB88-vdW": [0.46, 0.93, 3.8, 5.4, 6.6], "RPBE": [0.26, 0.89, 4.3, 5.8, 6.9], "bonds_at_the_saddle": "H–H 0.97 Å", "log10_prefactor": 13.6}, {"step": "H2* → H2(g)", "times": "1/2", "rev-vdW-DF2": [0.05, 0.05, 12.0, 12.0, 11.9], "r²SCAN+rVV10": [0.05, 0.05, 12.1, 12.0, 11.9], "optB88-vdW": [0.06, 0.06, 11.9, 11.9, 11.8], "RPBE": [-0.01, 0.0, 12.7, 12.5, 12.4], "log10_prefactor": 12.4}, {"step": "Cu* → Cu(s)", "reaction_energy_eV": {"rev-vdW-DF2": -0.56, "r²SCAN+rVV10": -0.84, "optB88-vdW": -0.5, "RPBE": -0.47}}]}]}, "competing_reactions": {"fastest_steps_of_each_reactant_and_ligand": {"Cu(Me-amd)*": [{"step": "Cu(Me-amd)* → Cu* + Me-amd*", "values": "as above"}, {"step": "Cu(Me-amd)* → Cu(CH3NC(CH3)NCH2)* + H*", "rev-vdW-DF2": [0.0, 1.53, -1.8, 0.8, 2.6], "r²SCAN+rVV10": [0.11, 1.62, -2.7, 0.0, 2.0], "optB88-vdW": [-0.08, 1.48, -1.2, 1.3, 3.0], "RPBE": [0.13, 1.39, -0.3, 2.0, 3.7], "bonds_at_the_saddle": "C–H 2.39 Å", "log10_prefactor": 14.3}, {"step": "Cu(Me-amd)* + H* → Cu* + HMe-amd*", "note": "Its top is the highest of several saddles.", "rev-vdW-DF2": [0.13, 1.39, -3.3, -0.6, 1.3], "r²SCAN+rVV10": [0.39, 1.58, -5.3, -2.3, -0.1], "optB88-vdW": [0.08, 1.46, -4.1, -1.2, 0.8], "RPBE": [0.16, 1.42, -3.6, -0.8, 1.1], "bonds_at_the_saddle": "Cu–N 2.35 Å, N–H 1.08 Å", "log10_prefactor": 11.7}, {"step": "Cu(Me-amd)* → Cu(Me-amd)(g)", "rev-vdW-DF2": [4.51, 4.51, -26.9, -18.8, -13.1], "r²SCAN+rVV10": [4.96, 4.96, -31.8, -22.8, -16.5], "optB88-vdW": [4.6, 4.6, -27.9, -19.6, -13.8], "RPBE": [3.09, 3.09, -11.8, -6.3, -2.4], "log10_prefactor": 20.9}], "AlCl3*": [{"step": "AlCl3* → AlCl2* + Cl*", "rev-vdW-DF2": [0.15, 0.56, 7.0, 8.0, 8.7], "r²SCAN+rVV10": [0.25, 0.76, 4.9, 6.3, 7.2], "optB88-vdW": [0.13, 0.55, 7.1, 8.1, 8.8], "RPBE": [0.26, 0.75, 5.0, 6.4, 7.3], "bonds_at_the_saddle": "Al–Cl 2.87 Å", "log10_prefactor": 12.9}, {"step": "AlCl3* → AlCl3(g)", "rev-vdW-DF2": [2.21, 2.21, -6.3, -2.4, 0.3], "r²SCAN+rVV10": [2.38, 2.38, -8.1, -3.8, -0.9], "optB88-vdW": [2.28, 2.28, -7.0, -3.0, -0.2], "RPBE": [1.41, 1.41, 2.2, 4.6, 6.3], "log10_prefactor": 17.1}], "H2*": [{"step": "H2* → H2(g)", "values": "as above"}, {"step": "H2* → 2 H*", "rev-vdW-DF2": [-0.36, 0.49, 6.2, 6.9, 7.3], "r²SCAN+rVV10": [-0.34, 0.64, 4.6, 5.6, 6.2], "optB88-vdW": [-0.46, 0.47, 6.5, 7.1, 7.5], "RPBE": [-0.26, 0.63, 4.7, 5.7, 6.3], "bonds_at_the_saddle": "H–H 0.97 Å", "log10_prefactor": 11.2}], "Me-amd*": [{"step": "Me-amd* → CH3CNCH3* + CH3N*", "values": "as above"}, {"step": "Me-amd* → CH3NC(CH3)NCH2* + H*", "rev-vdW-DF2": [0.19, 1.68, -3.4, -0.6, 1.3], "r²SCAN+rVV10": [0.35, 1.77, -4.4, -1.4, 0.7], "optB88-vdW": [0.09, 1.75, -4.2, -1.2, 0.8], "RPBE": [0.31, 1.86, -5.3, -2.2, 0.0], "bonds_at_the_saddle": "C–H 1.61 Å", "log10_prefactor": 14.1}]}, "the_precursor_alone": {"about": "One dose and purge of the precursor on the clean face at 400 °C, in rev-vdW-DF2's simulation.", "gases_given_off_less_taken_up_per_nm2": {"HCN(g)": 600, "CH3CHNCH3(g)": 580, "H2(g)": 380, "[Cu(Me-amd)]2(g)": -380, "CH3NC(CH3)NCH2(g)": 150, "HMe-amd(g)": 20, "CH3NCCH2(g)": 14}, "left_on_each_nm2": {"Cu*": 8.2, "CHCN*": 2.5, "C*": 1.4, "C2*": 0.15}, "one_of_its_routes": "[Cu(Me-amd)]2(g) → 2 Cu(s) + 2 CH3CHNCH3(g) + 2 HCN(g) + H2(g)", "steps": [{"step": "[Cu(Me-amd)]2(g) → 2 Cu(Me-amd)*", "values": "as above"}, {"step": "Cu(Me-amd)* → Cu* + Me-amd*", "times": "2", "values": "as above"}, {"step": "Me-amd* → CH3CNCH3* + CH3N*", "times": "2", "values": "as above"}, {"step": "CH3N* → CH2N* + H*", "times": "2", "values": "as above"}, {"step": "CH2N* → HCN* + H*", "times": "2", "values": "as above"}, {"step": "CH3CNCH3* + H* → CH3CHNCH3*", "times": "2", "values": "as above"}, {"step": "CH3CHNCH3* → CH3CHNCH3(g)", "times": "2", "values": "as above"}, {"step": "HCN* → HCN(g)", "times": "2", "values": "as above"}, {"step": "2 H* → H2*", "values": "as above"}, {"step": "H2* → H2(g)", "values": "as above"}, {"step": "Cu* → Cu(s)", "times": "2", "values": "as above"}]}, "by_thermodynamics": {"about": "Each reactant's most favourable overall reaction by itself or with the film, whatever its rate, among the calculated solids and this network's gases, by rev-vdW-DF2's free energy at 300 °C.", "[Cu(Me-amd)]2": {"reaction": "86/5 CuAl(s) + [Cu(Me-amd)]2(g) → 32/15 Cu9Al4(s) + 7/6 Al4C3(s) + 4 AlN(s) + 9/2 CH4(g)", "electronic energy, and free energy at 200, 300 and 400 °C with each gas at 1 bar, in eV": {"rev-vdW-DF2": [-15.79, -17.85, -18.17, -18.5], "r²SCAN+rVV10": [-17.52, -19.59, -19.9, -20.24], "optB88-vdW": [-17.01, -19.07, -19.39, -19.72], "RPBE": [-13.17, -15.23, -15.55, -15.88]}, "agreement": "The functionals agree on the sign at 300 °C, where they differ by up to 4.35 eV, or 24% of its mean size."}, "AlCl3": {"reaction": "AlCl3(g) → 1/2 [AlCl3]2(g)", "electronic energy, and free energy at 200, 300 and 400 °C with each gas at 1 bar, in eV": {"rev-vdW-DF2": [-0.63, -0.22, -0.14, -0.06], "r²SCAN+rVV10": [-0.72, -0.3, -0.23, -0.15], "optB88-vdW": [-0.65, -0.24, -0.16, -0.08], "RPBE": [-0.46, -0.05, 0.03, 0.11]}, "agreement": "The functionals disagree on the sign at 300 °C, where they differ by up to 0.26 eV, or 186% of its mean size."}, "H2": "none"}, "decomposition_in_the_gas": {"method": "Single points in Gaussian bases in our DFT code, on PBE0-D3(BJ) structures, for the single steps that a search with the learned potential OrbMol-v2 found likeliest. Saddles have transition-state theory's rates, and bonds that break without one a ceiling, from rejoining at every collision. The rates are for 10 Pa of the vapour in 100 Pa of N2, and are forward ones alone, so less is lost where the products rejoin. Surfaces, chains and routes of several steps aren't counted, and can be far faster. Against 5 measured rates of silanes' and aluminium alkyls' eliminations at high pressure, the rates were off by a mean factor of 18.1 in ωB97M-V, 19.8 in PBE0-D3(BJ) and 86.0 in r²SCAN-D4. As free-energy barriers, in ωB97M-V, 8 differences between them of over 0.2 eV (0.68 on average) were 29% off, and 100% had the right sign. So ωB97M-V missed our pass mark (tenfold, with differences under 50% off and 85% right in sign). No transition metal's rate was checked, nor the slowing at low pressure. These rates aren't in the simulation.", "[Cu(Me-amd)]2": {"fastest_at_400_°C": "Cu(Me-amd) → CuH + CH3NC(CH3)NCH2", "doubts": ["These are the rates of the route through single Cu(Me-amd) alone, and neither the vapour's rate nor a ceiling on it: at 300 °C it's mostly oligomers, which may decompose far faster by themselves."], "log10 of the calculated channels' forward rate per second at 200, 300 and 400 °C": {"ωB97M-V": [-14.0, -7.5, -3.3], "PBE0-D3(BJ)": [-16.1, -9.0, -4.3], "r²SCAN-D4": [-18.1, -10.8, -6.0], "ωB97M(2)": [-18.1, -10.6, -5.7], "CCSD(T)": [-17.8, -10.3, -5.5]}, "notes_on_the_results": {"doubts": ["The splitting of Cu2(Me-amd)2 isn't counted as decomposition. In ωB97M-V, under 0.1% of the formula units in 10 Pa are single Cu(Me-amd) at 100 °C, and under 0.1% at 400 °C. The total lacks their reactions with each other, and the oligomers' own channels."]}}, "AlCl3": {"fastest_at_400_°C": "AlCl3 → AlCl2 + Cl", "log10 of a ceiling on the calculated channels' forward rate per second at 200, 300 and 400 °C": {"ωB97M-V": [-40.4, -30.4, -24.0], "PBE0-D3(BJ)": [-38.6, -28.8, -22.6], "r²SCAN-D4": [-38.8, -29.1, -22.9], "ωB97M(2)": [-39.3, -29.6, -23.4], "CCSD(T)": [-39.3, -29.6, -23.4]}, "notes_on_the_results": {"doubts": ["The splitting of Al2Cl6 isn't counted as decomposition. In ωB97M-V, 0.134% of the formula units in 10 Pa are single AlCl3 at 100 °C, and 99.8% at 400 °C. The total lacks their reactions with each other, and the oligomers' own channels."]}}, "H2": {"fastest_at_400_°C": "H2 → 2 H", "log10 of a ceiling on the calculated channels' forward rate per second at 200, 300 and 400 °C": {"ωB97M-V": [-39.8, -31.6, -25.8], "PBE0-D3(BJ)": [-38.0, -30.1, -24.5], "r²SCAN-D4": [-39.4, -31.3, -25.6], "ωB97M(2)": [-39.8, -31.6, -25.8], "CCSD(T)": [-40.2, -31.9, -26.1]}}}}, "simulated_growth": {"about": "Simulated every 25 °C. Growth is the metal's atoms a nm² in the last cycle, and counts from 0.15. It's unlimited, as in chemical vapour deposition, if it's over 30 or if a dose of the precursor by itself still deposits over a quarter as much after 200 to 1,900 s of it, on the shared steps, which lack any traps or routes that this cycle's add. That deposit may then still be changing, by tenfold or more. What one reactant deposits otherwise is named at about that share, and etching is a net loss of the metal. Such rates assume an endless supply of gas. Self-limited growth needn't be saturated, since the cycle may clear the residues that stop a reactant by itself. A window is where growth is self-limited, the metal's share of the deposit is within 9 at.% of the film's, the precursor doesn't go on depositing with its residues, and no foreign solid is named. One is named only if it's favoured at the end of every dose (in unlimited growth, of the precursor's), among the elements and the incomplete set of compounds, nearly all binary, that were calculated. The face also has to hold over one atom a nm² of each of its foreign elements, even if only in whole ligands, so a solid may be favoured within a window too. Of several, the one that gains most for each of its atoms is named, though another may be more stable. Wherever growth passed those tests as self-limited, up to five cycles were also run with the precursor's dose 100 times as long, and likewise with that of any co-reactant with Al or Zn. The precursor's part of a deposit is its metal, and that co-reactant's is all the rest. Unless that part was then under 4.5 atoms a nm², or under 7.5 times the usual growth, whole runs followed with the dose 10 and 100 times as long, and one that swings gives its mean. A rise from one length to the next is steep if each usual dose's length adds over 0.15 atoms a nm², and over a quarter of the usual growth. Growth doesn't count as self-limited where that part passes 45 atoms a nm² (80 for the precursor on a metal, with a co-reactant of Si or B, or with one of Al or Zn where the precursor alone deposits under 0.15) with or after a steep rise, even if it then levels off. Where the hundredfold dose gave under 45, but over 13.5 and over 22.5 times the usual growth, a dose 1,000 times as long was run too, which counts only if its own rise is steep. All those runs start from the clean face, which a longer dose can poison sooner, so a rise can be missed. The amounts are given up to 400 °C, and not for the further runs. All four functionals put every checked deposition from a halide, a carbonyl or RuO4 too far uphill, by about half of its enthalpy's mean size, so a lack of growth, or etching, may be false even where they agree.", "doubt": "Any metal from the precursor by itself grows at this compound face's rates, though it would soon cover the face, so such growth may be false. At 350 to 375 °C in r²SCAN+rVV10 the deposit rises in step with the precursor's dose, though the precursor alone deposits almost nothing. That run has only the shared steps, and may crowd the precursor's own O, N or Si differently, so either result may be false. As the precursor lands, a ligand already lets go of much of its hold on the metal, so its binding includes that, and its first barriers aren't those of the whole molecule. Whether a search finds such a form is partly chance, and can make similar precursors' binding differ by over 2 eV. The precursor's carbon has no sink in the model's main runs, so any that stays shuts the face, and limits the growth by assumption. A lack of deposition by the precursor alone, or a window's upper end, is therefore no sign that it's stable. In the other limit, if its carbon can also become graphite with no barrier, which may be too easy, the precursor alone first goes on depositing at 225 °C in rev-vdW-DF2. Only bare C atoms and chains become graphite, so any other fragments can jam the face, and delay that by over 100 K. Growth counts as self-limited at 325 °C in r²SCAN+rVV10, though it's unlimited at a lower temperature. Only thresholds tell the two apart, so it may still rise in step with the dose. Near or below the simulated amounts of Cl*, DFT's layers rebuild the face or react, so their saturation is unsure, and a real face may go on reacting.", "rev-vdW-DF2": {"outcomes": {"50 to 75 °C": "no growth of CuAl", "100 to 175 °C": "no growth of CuAl, with solid C favoured", "200 °C": "self-limited growth, off the film's composition, with solid C favoured", "225 °C": "unlimited growth, off the film's composition, with solid C favoured", "250 to 300 °C": "no growth of CuAl, with solid C favoured", "325 to 350 °C": "unlimited growth, off the film's composition, with solid C favoured", "375 °C": "growth, off the film's composition, with solid C favoured; the deposit rises steeply with a longer dose of [Cu(Me-amd)]2, to several layers", "400 to 600 °C": "unlimited growth, off the film's composition, with solid C favoured", "625 °C": "the equations couldn't be integrated", "650 °C": "unlimited growth, off the film's composition, with solid C favoured"}, "°C": [100, 150, 200, 250, 300, 350, 400], "Cu in a cycle": [0, 0.02, 2.4, 0.035, 0.092, 0.73, 110], "Al in a cycle": [0, 0, 0, 0, 0, 0, 0], "Cu from the precursor alone, with no sink for its carbon": [0, 0, 0.07, 0.029, 0.022, 0.36, 24], "Cu from the precursor alone, if its residues can form solids, and its carbon graphite, with no barrier": [0, 0, 0.07, 0.03, 0.022, 0.26, 34], "atoms a nm² in a cycle with longer doses of [Cu(Me-amd)]2": {"375 °C": {"times as long": [1, 10, 100], "Cu": [7.3, 410, 24000], "Al": [0, 0, 0.039]}}, "still_changing_in_the_last_cycle": "225 °C", "earlier_cycles_that_did_grow_where_the_last_doesn't,_if_ten_or_more": {"50 °C": 13, "100 °C": 11, "125 °C": 13, "150 °C": 15, "175 °C": 15, "250 °C": 15, "275 °C": 12, "300 °C": 12}, "C left in broken ligands by its first dose": [0, 0, 0.0057, 9.6, 8.3, 7.5, 6.7], "at_175_°C_where_the_cycles_give_no_growth": {"left_on_each_nm2": {"Cl*": 8.2, "Cu*": 8.1, "Me-amd*": 3.0}, "most_limiting_step": "Me-amd* → CH3CNCH3* + CH3N*, in the dose and purge of H2. Its barrier on the bare face is 1.28 eV. Made ten times faster both ways, it raises the growth a few cycles later from 0.092 to 2.8, the most of 17 tried that pile up no residue. Over the last 20 of 200 more cycles the mean growth is 2.6 with that haste, and 0.092 without."}}, "r²SCAN+rVV10": {"outcomes": {"50 to 75 °C": "no growth of CuAl", "100 to 125 °C": "no growth of CuAl, with solid AlN favoured", "150 to 200 °C": "no growth of CuAl, with solid C favoured", "225 to 250 °C": "self-limited growth, off the film's composition, with solid C favoured", "275 to 300 °C": "unlimited growth, off the film's composition, with solid C favoured", "325 °C": "self-limited growth, off the film's composition, with solid C favoured", "350 to 400 °C": "growth, off the film's composition, with solid C favoured; the deposit rises steeply with a longer dose of [Cu(Me-amd)]2, to several layers", "425 to 475 °C": "unlimited growth, off the film's composition, with solid C favoured", "500 to 650 °C": "unlimited growth, off the film's composition"}, "°C": [100, 150, 200, 250, 300, 350, 400], "Cu in a cycle": [0.0081, 0, 0.055, 0.88, 0.16, 0.38, 3.8], "Al in a cycle": [0, 0, 0, 0, 0, 0, 0.028], "Cu from the precursor alone, with no sink for its carbon": [0, 0, 0, 0.12, 0.11, 0.03, 0.097], "Cu from the precursor alone, if its residues can form solids, and its carbon graphite, with no barrier": [0, 0, 0, 0.12, 0.11, 0.03, 0.087], "atoms a nm² in a cycle with longer doses of [Cu(Me-amd)]2": {"325 °C": {"times as long": [1, 10, 100], "Cu": [0.21, 1.0, 8.2]}, "350 °C": {"times as long": [1, 10, 100], "Cu": [0.38, 2.7, 150], "Al": [0, 0, 0.053]}, "375 °C, where a longer dose's amounts are still changing": {"times as long": [1, 10, 100], "Cu": [0.92, 17, 230], "Al": [0, 0.027, 0.15]}, "400 °C": {"times as long": [1, 10, 100], "Cu": [3.8, 190, 270], "Al": [0.028, 0.12, 0.23]}}, "still_changing_in_the_last_cycle": "50, 125 and 250 to 275 °C", "earlier_cycles_that_did_grow_where_the_last_doesn't,_if_ten_or_more": {"125 °C": 20, "150 °C": 11, "175 °C": 10, "200 °C": 12}, "C left in broken ligands by its first dose": [0, 0, 0, 0, 1.2, 5.7, 4.4], "at_200_°C_where_the_cycles_give_no_growth": {"left_on_each_nm2": {"Cl*": 8.2, "Me-amd*": 3.1, "Cu*": 2.5}, "most_limiting_step": "Me-amd* + H* → HMe-amd*, in the dose and purge of H2. Its barrier on the bare face is 1.36 eV. Made ten times faster both ways, it raises the growth a few cycles later from 0.055 to 0.16, the most of 11 tried that pile up no residue. Over the last 20 of 200 more cycles the mean growth is 0.16 with that haste, and 0.055 without."}}, "optB88-vdW": {"outcomes": {"50 to 75 °C": "no growth of CuAl", "100 to 175 °C": "no growth of CuAl, with solid C favoured", "200 °C": "self-limited growth, off the film's composition, with solid C favoured", "225 to 300 °C": "no growth of CuAl, with solid C favoured", "325 to 500 °C": "unlimited growth, off the film's composition, with solid C favoured", "525 to 650 °C": "unlimited growth, off the film's composition"}, "°C": [100, 150, 200, 250, 300, 350, 400], "Cu in a cycle": [0, 0.011, 2.0, 0.02, 0.064, 0.52, 140], "Al in a cycle": [0, 0, 0, 0, 0, 0, 0], "Cu from the precursor alone, with no sink for its carbon": [0, 0, 0.13, 0.022, 0.036, 0.38, 40], "Cu from the precursor alone, if its residues can form solids, and its carbon graphite, with no barrier": [0, 0, 0.13, 0.024, 0.038, 0.32, 43], "still_changing_in_the_last_cycle": "200 to 225 and 300 °C", "earlier_cycles_that_did_grow_where_the_last_doesn't,_if_ten_or_more": {"50 °C": 24, "100 °C": 10, "125 °C": 12, "150 °C": 11, "175 °C": 15, "225 °C": 62, "250 °C": 11, "275 °C": 10, "300 °C": 27}, "C left in broken ligands by its first dose": [0, 0, 0.0064, 12, 9.3, 8.8, 8.4], "at_175_°C_where_the_cycles_give_no_growth": {"left_on_each_nm2": {"Cl*": 8.2, "Cu*": 8.2, "Me-amd*": 2.9, "CH2*": 0.2}, "most_limiting_step": "Me-amd* → CH3CNCH3* + CH3N*, in the dose and purge of H2. Its barrier on the bare face is 1.21 eV. Made ten times faster both ways, it raises the growth a few cycles later from 0.1 to 2.4, the most of 12 tried that pile up no residue. Over the last 20 of 200 more cycles the mean growth is 2.1 with that haste, and 0.1 without."}}, "RPBE": {"outcomes": {"50 to 100 °C": "no growth of CuAl", "125 to 200 °C": "no growth of CuAl, with solid C favoured", "225 °C": "self-limited growth, off the film's composition, with solid C favoured", "250 to 650 °C": "unlimited growth, off the film's composition, with solid C favoured"}, "°C": [100, 150, 200, 250, 300, 350, 400], "Cu in a cycle": [0, 0, 0.14, 2.3, 4.6, 28, 230], "Al in a cycle": [0, 0, 0, 0, 0, 0, 0], "Cu from the precursor alone, with no sink for its carbon": [0, 0, 0, 0.64, 4.5, 28, 220], "Cu from the precursor alone, if its residues can form solids, and its carbon graphite, with no barrier": [0, 0, 0, 0.64, 4.5, 28, 220], "earlier_cycles_that_did_grow_where_the_last_doesn't,_if_ten_or_more": {"100 °C": 34, "125 °C": 11, "200 °C": 14}, "C left in broken ligands by its first dose": [0, 0, 0, 0.0051, 0.027, 0, 0], "at_200_°C_where_the_cycles_give_no_growth": {"left_on_each_nm2": {"Cu*": 8.2, "Cl*": 4.2, "Me-amd*": 2.6, "CuCl*": 0.13}, "most_limiting_step": "Me-amd* → CH3CNCH3* + CH3N*, in the dose and purge of H2. Its barrier on the bare face is 1.55 eV. Made ten times faster both ways, it raises the growth a few cycles later from 0.14 to 1.3, the most of 10 tried that pile up no residue. Over the last 20 of 200 more cycles the mean growth is 1.3 with that haste, and 0.14 without."}}, "rev-vdW-DF2, if every adsorbate crowds every other": {"50 to 75 °C": "no growth of CuAl", "100 to 125 °C": "no growth of CuAl, with solid AlN favoured", "150 to 175 °C": "no growth of CuAl, with solid C favoured", "200 to 275 °C": "no growth of CuAl", "300 to 650 °C": "unlimited growth, off the film's composition, with solid C favoured"}, "rev-vdW-DF2, if a metal atom can join or leave the film with one halogen, as at a kink": {"50 to 75 °C": "no growth of CuAl", "100 to 175 °C": "no growth of CuAl, with solid C favoured", "200 °C": "self-limited growth, off the film's composition, with solid C favoured", "225 °C": "unlimited growth, off the film's composition, with solid C favoured", "250 to 300 °C": "no growth of CuAl, with solid C favoured", "325 to 350 °C": "unlimited growth, off the film's composition, with solid C favoured", "375 °C": "growth, off the film's composition, with solid C favoured; the deposit rises steeply with a longer dose of [Cu(Me-amd)]2, to several layers", "400 to 600 °C": "unlimited growth, off the film's composition, with solid C favoured", "625 °C": "the equations couldn't be integrated", "650 °C": "unlimited growth, off the film's composition, with solid C favoured"}}, "one_simulated_cycle": {"about": "Cycle 100 of rev-vdW-DF2's simulation at 375 °C, on each nm². Only the largest amounts are given.", "doses": [{"dose": "[Cu(Me-amd)]2", "gases_given_off_less_taken_up": {"HCN(g)": 5.6, "CH3CHNCH3(g)": 5.0, "H2(g)": 4.3, "[Cu(Me-amd)]2(g)": -3.6, "CH3NC(CH3)NCH2(g)": 1.6, "CH3NCCH2(g)": 0.52, "HMe-amd(g)": 0.045}, "left_after_its_purge": {"Cu*": 8.2, "CHCN*": 5.3, "Cl*": 3.9, "C*": 0.2}, "change_in_solids": {"Cu(s)": 7.3}}, {"dose": "AlCl3", "gases_given_off_less_taken_up": {"AlCl(g)": 0.27, "AlCl3(g)": -0.25, "[AlCl3]2(g)": -0.017, "AlHCl2(g)": 0.015, "HCN(g)": 0.012}, "left_after_its_purge": {"Cu*": 8.2, "CHCN*": 5.3, "Cl*": 4.4, "C*": 0.23}, "change_in_solids": {}}, {"dose": "H2", "gases_given_off_less_taken_up": {"HCl(g)": 0.54, "H2(g)": -0.47, "CH3(g)": 0.059, "CH4(g)": 0.043, "HCN(g)": 0.043, "C2H4(g)": 0.0061}, "left_after_its_purge": {"Cu*": 8.2, "CHCN*": 5.3, "Cl*": 3.9, "C*": 0.13}, "change_in_solids": {}}]}, "simulated_window_up_to_400_°C": {"rev-vdW-DF2": "none", "r²SCAN+rVV10": "none", "optB88-vdW": "none", "RPBE": "none", "agreement": "No functional has one.", "rev-vdW-DF2, if every adsorbate crowds every other": "none", "rev-vdW-DF2, if a metal atom can join or leave the film with one halogen, as at a kink": "none", "self-limited growth, without the window's other conditions": {"rev-vdW-DF2": "200 °C", "r²SCAN+rVV10": "225 to 250 and 325 °C", "optB88-vdW": "200 °C", "RPBE": "225 °C"}}}